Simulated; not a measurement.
{"formula": "Zr5Sn3Se", "space_group": "P6_3/mcm", "property": "orbital make-up of the electronic states", "method": {"name": "r²SCAN, with Löwdin's projections of the states", "program": "our DFT code", "known_error": "In our tests on 61 crystals, our DFT code and VASP agreed within 0.05 eV on a centre and 1 point on a share nine times in ten, but another choice of orbitals often changes a share by 10 to 60% of itself, and typically moves a centre by 0.1 eV, or by 0.3 for an early metal's d and 0.7 for a metal's p."}, "notes": ["Our DFT code projects the states on free atoms' orbitals, made orthogonal by Löwdin's method, and our own script averages over energy, so counts and shares are approximate.", "A shell's centre is the mean energy of the middle 80% of its filled states, over all its element's atoms, and its marks are the means around their 10% and 90% points. Its count includes its share of the bonds, so a formally empty shell has one too.", "Energies are from the Fermi level, and states are counted down to −17 eV. A shell may have gaps between its marks, so its centre is a mean and needn't be a level. Weight in a distant band can pull a mark far out, and the centre too.", "Densities of states are of both spins, and are converged to about 5%, except beside narrow peaks and in dips. Those at the Fermi level are averaged over about 0.1 eV, so beside a steep edge they take in its tail.", "The rest of the states lies in shells that aren't named, such as most elements' outer s, or in no orbital, as between the atoms. Most metals' empty p shells aren't projected on, so their neighbours' counts and shares take in part of that weight.", "These states are calculated without spin–orbit coupling, which would split Se 4p and Sn 5p."], "structure": {"cell": {"a": 8.62, "c": 6.056}, "sites": [["Zr", "4d", "1/3", "2/3", 0], ["Zr", "6g", 0.2626, 0, 0.25], ["Sn", "6g", 0.6038, 0, 0.25], ["Se", "2b", 0, 0, 0]], "relaxed_in": "r²SCAN", "starting_structure": "a calculated one from the Materials Project"}, "values": {"filled_shells": {"Zr 4d": {"electrons_per_atom": 3.1, "centre_eV": -2.12, "lower_mark_eV": -6.1, "upper_mark_eV": -0.5}, "Sn 5s": {"electrons_per_atom": 1.3, "centre_eV": -8.01, "lower_mark_eV": -9.1, "upper_mark_eV": -5.4}, "Sn 5p": {"electrons_per_atom": 3.0, "centre_eV": -2.77, "lower_mark_eV": -5.0, "upper_mark_eV": -1.4}, "Se 4p": {"electrons_per_atom": 4.4, "centre_eV": -5.34, "lower_mark_eV": -7.2, "upper_mark_eV": -2.5}}, "states_at_the_fermi_level_per_eV_per_atom": 0.36, "mean_states_per_eV_per_atom_in_ranges_from_the_fermi_level": {"−1.5 to 0 eV": 0.6, "−0.3 to 0 eV": 0.33, "0 to 0.3 eV": 0.4, "0 to 1.5 eV": 0.63}, "shares_at_the_fermi_level_percent": {"Zr 4d": 89, "Sn 5p": 5, "Se 4p": 1, "the rest": 5}, "states_at_the_fermi_level_per_eV_per_atom_of_its_element": {"Zr 4d": 0.57, "Sn 5s": 0.002, "Sn 5p": 0.055, "Se 4p": 0.039}}, "ground_state": {"method": "r²SCAN", "program": "our DFT code", "energy_above_hull_meV_per_atom": 0, "magnetic_order": "none"}, "notes_on_the_results": {"notes": ["Within 1.5 eV of the Fermi level the density of states, per eV and atom and averaged over about 0.1 eV, is highest (1.16) at the upper end of that range. Within 1.5 eV of the Fermi level it is lowest (0.29) at −0.15 eV."]}, "run_times": {"this_property": ["Our DFT code, r²SCAN single point with density of states (18 atoms, 150 k-points, 891-point k-mesh for the density of states): 34 s on 16 vCPUs (AMD EPYC)."]}}